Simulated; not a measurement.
{"material": "amorphous SiO₂/largely crystalline HfO₂ with an oxide layer of 75% Sn and 25% Nb", "family": "dipole layers between amorphous silica and largely crystalline hafnia", "design": {"dopant": "Sn", "codopant": "Nb", "share": 25}, "added_cations_1e14_per_cm2": {"Nb": 1.81, "Sn": 5.44}, "method": "Learned potentials made this structure. NEP89 quenched the two films, and PET-MAD relaxed them, and then, with every mass set to 25 u, melted the middle of the stack at 5000 K, held it at 3200 K for 4.5 ps, cooled it to 1400 K in 9 ps and then to 100 K, and relaxed it. r²SCAN at 500 eV (PAW, Γ point, dipole correction) then relaxed it for up to 12 steps, towards 0.12 eV/Å. Atoms tagged 0 stayed where the potentials put them, and those tagged 2 moved as one body. The undoped stacks' and crystalline oxides' values were calculated beforehand in the DFT code, with the same PAW files. A threshold shift is the vacuum step of a blank, which is the same stack with a layer of HfO₂, less this stack's.", "check_against_measurements": "This method missed its check: for six elements, differences between mean shifts were 0.32 V off, where 0.25 was allowed and predicting no change gives 0.44. That supports a large change's direction, and not its size. The other quantities are unchecked. No measured shift was compared for Nb. No measured shift was compared for Sn.", "limits": "There is no silicon channel, gate metal or fixed charge, and the layer was put at the interface by hand. The potentials have no explicit long-range electrostatics. PET-MAD's energies favour large dipoles more than r²SCAN's do, so it probably exaggerates differences between layers. The slab's free faces can set its gap. The melt's height is fixed by an assumed volume for each oxide, which the added thickness mostly repeats.", "note": "This is one small glass. Its step scatters from glass to glass by 0.6 to 1.2 V, depending on the layer, so only the mean of many is a prediction. A state's shares are as the DFT code divides it among the atoms, and another division would give other shares.", "zero_of_the_shifts": "The blank only adds HfO₂ to HfO₂, which should shift nothing, yet its vacuum step lies 0.26 ± 0.05 V from that of the stack with no layer, for an unknown cause. So the zero of these shifts is unsure by about that much, and those from the blank were mostly more negative than the measured ones. This layer's mean shift is negative from the blank and positive from the stack with no layer, so the calculation doesn't show which way it moves a threshold.", "threshold_shift_of_all_cells_V": {"mean": -0.129, "standard_error": 0.076, "cells": 112, "mean_from_the_stack_with_no_layer": 0.129}, "r2SCAN": {"vacuum_step_hafnia_less_silica_eV": -1.921, "slab_gap_eV": 3.029, "highest_filled_state_shares": {"Si": 0.0, "O": 0.95, "Hf": 0.04, "Sn": 0.01, "Nb": 0.0}, "lowest_empty_state_shares": {"Si": 0.01, "O": 0.52, "Hf": 0.05, "Sn": 0.29, "Nb": 0.13}, "threshold_shift_V": -0.384, "largest_force_left_eV_per_angstrom": 0.101, "dopants": {"Nb": {"effective_coordination_number": 4.46, "oxygen_bond_angstrom": 1.912, "share_of_its_oxygens_on_Si": 0.3, "share_of_its_oxygens_on_Hf": 0.3}, "Sn": {"effective_coordination_number": 5.26, "oxygen_bond_angstrom": 2.042, "share_of_its_oxygens_on_Si": 0.19, "share_of_its_oxygens_on_Hf": 0.59}}, "Si_O_Si_bridges": 44, "oxygens_on_one_Si": 8, "O_O_bonds": 0}, "structure_from_the_learned_potentials": {"cell_angstrom": [10.5, 10.5, 30.0], "elements": "Si O Si Si Si O O Si O O Si O O O O O Si O Si O O O O Si O Si Si O O O O Si O O O Si Si Si O O O Si Si Si Si O Si O O O O O O Si O O Si O O O O O O O O O Si O O Si O O Hf Hf O O O O Hf O Hf O O O O O O O Hf O O O O Hf Hf O O O Hf Hf O O Hf Hf O O O Hf O O O O O O O Hf Hf O Hf O O O O O O O O Hf O Hf O Hf Hf O O Hf O Hf O Hf O Hf Hf O O Sn Nb O O Sn O O Nb O O O O Sn O O O Sn O O O Sn O O Sn", "tags": "0001010000011000011101010110001101000011101101101010110000110100111010112122212111221112112122221221222122112211222122111122111212112112212211111111111111111111111111111", "positions_angstrom": [[4.517, 4.554, 6.415], [3.075, 4.313, 7.109], [4.161, 9.939, 6.433], [6.1, 9.784, 12.201], [8.043, 7.101, 6.498], [4.364, 0.667, 10.403], [4.951, 3.144, 5.759], [3.866, 0.668, 8.913], [1.1, 3.578, 8.775], [8.564, 9.489, 8.864], [5.426, 1.963, 6.776], [10.039, 0.027, 10.848], [7.95, 2.102, 12.714], [9.339, 2.092, 8.504], [1.422, 2.11, 6.668], [8.844, 5.83, 5.902], [1.598, 0.598, 7.249], [5.073, 0.453, 12.738], [3.778, 0.972, 11.875], [7.261, 10.153, 11.097], [9.036, 8.365, 6.56], [6.144, 3.802, 11.6], [6.899, 2.22, 7.341], [7.248, 3.564, 12.775], [2.257, 0.732, 8.727], [5.61, 5.34, 11.334], [8.694, 9.615, 10.478], [7.51, 6.721, 7.996], [4.508, 1.939, 8.13], [8.569, 0.456, 6.607], [0.926, 8.585, 11.871], [10.107, 7.651, 12.145], [5.689, 4.797, 7.522], [1.983, 4.416, 12.808], [2.621, 10.382, 6.213], [6.006, 6.187, 8.294], [9.541, 4.578, 6.617], [8.461, 1.982, 7.122], [2.903, 7.254, 16.776], [5.833, 5.942, 9.866], [8.961, 8.128, 11.09], [9.264, 9.726, 7.397], [3.527, 4.04, 12.707], [1.096, 4.125, 14.111], [1.624, 3.633, 7.222], [2.272, 0.33, 11.846], [0.777, 10.206, 11.913], [5.227, 0.574, 5.961], [6.244, 6.317, 12.453], [0.638, 4.596, 6.358], [10.248, 3.657, 13.263], [5.017, 7.252, 7.574], [9.673, 8.033, 13.65], [5.757, 7.672, 13.179], [9.304, 4.631, 8.251], [4.519, 5.859, 5.424], [5.155, 7.275, 5.947], [0.322, 10.137, 7.441], [8.902, 2.735, 15.461], [5.054, 8.522, 11.92], [6.736, 7.377, 5.563], [10.421, 6.074, 11.9], [4.384, 8.617, 5.526], [4.37, 9.854, 8.072], [6.831, 8.932, 13.426], [9.877, 3.672, 10.702], [9.754, 4.615, 11.999], [8.979, 3.137, 6.1], [4.109, 4.127, 14.235], [10.008, 3.449, 9.136], [3.622, 2.527, 12.176], [8.238, 4.795, 12.405], [3.659, 2.865, 23.055], [1.766, 6.588, 20.355], [8.903, 1.454, 22.57], [3.662, 1.492, 24.53], [1.912, 3.982, 22.753], [2.017, 2.254, 19.005], [0.161, 2.868, 23.051], [7.04, 2.606, 20.882], [5.317, 0.951, 20.566], [4.482, 9.273, 16.513], [5.408, 1.454, 22.569], [3.657, 6.752, 24.501], [1.423, 2.735, 14.865], [0.176, 7.879, 20.902], [7.242, 0.068, 20.582], [1.914, 9.239, 22.741], [5.543, 6.718, 20.179], [3.715, 10.423, 21.106], [7.16, 4.313, 24.574], [2.209, 4.743, 19.864], [3.656, 4.31, 24.576], [0.163, 8.122, 23.022], [5.408, 5.46, 24.139], [8.908, 3.98, 22.759], [8.809, 2.82, 19.043], [3.666, 9.548, 24.56], [8.913, 0.198, 24.147], [8.602, 1.683, 17.076], [5.408, 3.98, 22.764], [0.162, 4.313, 24.568], [7.163, 8.119, 23.026], [1.876, 2.456, 16.76], [0.159, 6.752, 24.493], [5.405, 6.707, 22.547], [2.1, 9.793, 19.058], [8.887, 6.729, 20.422], [5.417, 9.237, 22.744], [1.912, 6.712, 22.543], [3.589, 3.528, 17.099], [7.06, 0.18, 17.25], [7.157, 1.494, 24.531], [0.164, 9.55, 24.56], [0.162, 1.494, 24.521], [8.946, 1.285, 20.489], [3.664, 8.12, 23.023], [7.157, 6.753, 24.502], [3.649, 3.543, 19.143], [9.203, 0.143, 15.462], [0.066, 2.069, 17.532], [5.284, 1.888, 15.686], [8.904, 6.709, 22.544], [7.166, 9.549, 24.565], [7.072, 7.908, 20.851], [1.022, 4.438, 17.455], [3.024, 0.804, 16.857], [1.911, 5.46, 24.132], [8.832, 8.045, 18.91], [7.157, 2.866, 23.056], [0.124, 2.6, 20.947], [7.212, 9.399, 18.911], [8.91, 5.46, 24.134], [3.653, 7.304, 20.605], [10.264, 5.362, 20.02], [5.415, 0.198, 24.148], [1.916, 1.456, 22.568], [0.309, 3.595, 19.186], [8.912, 9.237, 22.742], [1.915, 0.198, 24.146], [3.734, 2.498, 20.925], [2.09, 0.816, 20.528], [0.091, 9.213, 19.06], [1.001, 5.462, 14.951], [4.04, 5.144, 11.644], [4.94, 7.286, 16.52], [10.304, 9.006, 15.202], [0.144, 0.247, 13.328], [5.032, 7.292, 14.545], [1.093, 6.282, 16.757], [0.479, 9.663, 17.135], [5.12, 4.845, 19.508], [5.396, 3.753, 15.618], [10.055, 7.443, 16.225], [5.263, 10.099, 18.996], [0.158, 0.062, 20.638], [6.687, 3.871, 14.269], [9.414, 1.637, 13.974], [5.23, 2.134, 18.826], [9.0, 0.114, 18.746], [5.919, 7.585, 18.358], [2.468, 9.342, 16.98], [7.428, 5.476, 19.946], [1.623, 9.086, 15.03], [7.034, 3.221, 17.228], [6.883, 3.712, 19.157], [5.507, 5.398, 16.578], [1.106, 7.294, 18.578], [5.092, 0.64, 17.208]]}, "structure_after_r2SCAN": {"cell_angstrom": [10.5, 10.5, 30.0], "elements": "Si O Si Si Si O O Si O O Si O O O O O Si O Si O O O O Si O Si Si O O O O Si O O O Si Si Si O O O Si Si Si Si O Si O O O O O O Si O O Si O O O O O O O O O Si O O Si O O Hf Hf O O O O Hf O Hf O O O O O O O Hf O O O O Hf Hf O O O Hf Hf O O Hf Hf O O O Hf O O O O O O O Hf Hf O Hf O O O O O O O O Hf O Hf O Hf Hf O O Hf O Hf O Hf O Hf Hf O O Sn Nb O O Sn O O Nb O O O O Sn O O O Sn O O O Sn O O Sn", "tags": "0001010000011000011101010110001101000011101101101010110000110100111010112122212111221112112122221221222122112211222122111122111212112112212211111111111111111111111111111", "positions_angstrom": [[4.517, 4.554, 6.415], [3.075, 4.313, 7.109], [4.161, 9.939, 6.433], [6.115, 9.698, 12.238], [8.043, 7.101, 6.498], [4.354, 0.613, 10.404], [4.951, 3.144, 5.759], [3.866, 0.668, 8.913], [1.1, 3.578, 8.775], [8.564, 9.489, 8.864], [5.426, 1.963, 6.776], [10.068, -0.049, 10.866], [7.913, 2.034, 12.75], [9.339, 2.092, 8.504], [1.422, 2.11, 6.668], [8.844, 5.83, 5.902], [1.598, 0.598, 7.249], [5.1, 0.39, 12.731], [3.794, 0.906, 11.884], [7.297, 10.047, 11.153], [9.036, 8.365, 6.56], [6.164, 3.776, 11.611], [6.899, 2.22, 7.341], [7.211, 3.497, 12.827], [2.257, 0.732, 8.727], [5.602, 5.305, 11.35], [8.723, 9.551, 10.478], [7.51, 6.721, 7.996], [4.508, 1.939, 8.13], [8.569, 0.456, 6.607], [0.935, 8.519, 11.94], [10.111, 7.573, 12.137], [5.689, 4.797, 7.522], [1.948, 4.268, 12.814], [2.621, 10.382, 6.213], [6.006, 6.187, 8.294], [9.541, 4.578, 6.617], [8.461, 1.982, 7.122], [2.652, 7.068, 16.885], [5.827, 5.92, 9.878], [9.015, 8.044, 11.032], [9.264, 9.726, 7.397], [3.507, 3.962, 12.717], [1.078, 3.967, 14.128], [1.624, 3.633, 7.222], [2.285, 0.266, 11.909], [0.783, 10.143, 11.962], [5.227, 0.574, 5.961], [6.221, 6.26, 12.5], [0.638, 4.596, 6.358], [10.219, 3.542, 13.28], [5.017, 7.252, 7.574], [9.589, 7.942, 13.618], [5.713, 7.603, 13.237], [9.304, 4.631, 8.251], [4.519, 5.859, 5.424], [5.155, 7.275, 5.947], [0.322, 10.137, 7.441], [8.754, 2.577, 15.521], [5.048, 8.456, 11.957], [6.736, 7.377, 5.563], [10.418, 5.989, 11.938], [4.384, 8.617, 5.526], [4.37, 9.854, 8.072], [6.79, 8.856, 13.501], [9.828, 3.648, 10.707], [9.724, 4.54, 12.042], [8.979, 3.137, 6.1], [4.022, 4.023, 14.266], [10.008, 3.449, 9.136], [3.663, 2.466, 12.166], [8.23, 4.726, 12.528], [3.318, 2.547, 23.125], [1.437, 6.328, 20.428], [8.562, 1.136, 22.64], [3.32, 1.175, 24.6], [1.571, 3.665, 22.823], [1.711, 2.022, 19.076], [-0.18, 2.55, 23.12], [6.722, 2.335, 20.951], [4.996, 0.685, 20.625], [4.213, 9.093, 16.546], [5.067, 1.136, 22.639], [3.316, 6.435, 24.57], [1.296, 2.558, 14.897], [-0.16, 7.607, 20.966], [6.926, -0.21, 20.627], [1.573, 8.922, 22.811], [5.216, 6.475, 20.225], [3.392, 10.156, 21.138], [6.819, 3.996, 24.644], [1.885, 4.494, 19.914], [3.315, 3.993, 24.645], [-0.178, 7.805, 23.091], [5.067, 5.143, 24.209], [8.567, 3.662, 22.828], [8.483, 2.552, 19.095], [3.325, 9.231, 24.629], [8.572, -0.12, 24.217], [8.359, 1.477, 17.092], [5.067, 3.663, 22.833], [-0.179, 3.995, 24.638], [6.822, 7.802, 23.096], [1.603, 2.27, 16.828], [-0.182, 6.435, 24.563], [5.064, 6.39, 22.617], [1.786, 9.542, 19.125], [8.558, 6.463, 20.488], [5.076, 8.92, 22.814], [1.571, 6.395, 22.613], [3.265, 3.354, 17.213], [6.79, -0.017, 17.272], [6.816, 1.177, 24.601], [-0.177, 9.233, 24.629], [-0.179, 1.176, 24.59], [8.63, 1.006, 20.546], [3.323, 7.802, 23.093], [6.816, 6.435, 24.572], [3.343, 3.304, 19.233], [9.045, -0.01, 15.452], [-0.207, 1.817, 17.608], [5.014, 1.741, 15.742], [8.563, 6.391, 22.614], [6.825, 9.232, 24.635], [6.746, 7.622, 20.927], [0.64, 4.215, 17.5], [2.758, 0.616, 16.952], [1.57, 5.143, 24.202], [8.507, 7.789, 18.975], [6.816, 2.549, 23.126], [-0.205, 2.314, 21.005], [6.906, 9.166, 18.939], [8.568, 5.143, 24.204], [3.32, 7.04, 20.7], [9.938, 5.088, 20.13], [5.074, -0.119, 24.218], [1.575, 1.139, 22.638], [-0.001, 3.352, 19.261], [8.571, 8.92, 22.812], [1.574, -0.119, 24.215], [3.416, 2.211, 20.99], [1.765, 0.562, 20.588], [-0.234, 8.948, 19.109], [1.042, 5.283, 15.006], [4.035, 5.09, 11.688], [4.672, 7.115, 16.542], [10.129, 8.833, 15.233], [0.114, 0.196, 13.355], [4.964, 7.208, 14.59], [0.854, 6.06, 16.816], [0.201, 9.408, 17.199], [4.809, 4.602, 19.604], [5.282, 3.592, 15.65], [9.854, 7.209, 16.172], [4.965, 9.894, 19.011], [-0.166, -0.216, 20.695], [6.588, 3.726, 14.316], [9.359, 1.545, 14.019], [4.974, 1.926, 18.888], [8.695, -0.14, 18.788], [5.605, 7.368, 18.413], [2.214, 9.159, 17.083], [7.11, 5.215, 19.96], [1.446, 8.963, 15.116], [6.784, 3.038, 17.255], [6.57, 3.438, 19.216], [5.218, 5.224, 16.622], [0.781, 7.019, 18.647], [4.827, 0.457, 17.234]]}, "run_times": ["melt and quench of 2 cells with the learned potential PET-MAD, 64 runs (169 atoms): 3,264 to 5,570 s each on 4 vCPUs (AMD EPYC, Intel Xeon).", "r²SCAN relaxation, 126 runs (169 atoms): 157 to 1,310 s each on 16 vCPUs (AMD EPYC, Intel Xeon).", "HSE06 single point, 3 runs (169 atoms): 434 to 859 s each on 16 vCPUs (AMD EPYC, Intel Xeon)."]}